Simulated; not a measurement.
{"material": "amorphous SiO₂/largely crystalline HfO₂ with an oxide layer of 75% Ga and 25% Mo", "family": "dipole layers between amorphous silica and largely crystalline hafnia", "design": {"dopant": "Mo", "codopant": "Ga", "share": 75}, "added_cations_1e14_per_cm2": {"Ga": 5.44, "Mo": 1.81}, "method": "Learned potentials made this structure. NEP89 quenched the two films, and PET-MAD relaxed them, and then, with every mass set to 25 u, melted the middle of the stack at 5000 K, held it at 3200 K for 4.5 ps, cooled it to 1400 K in 9 ps and then to 100 K, and relaxed it. r²SCAN at 500 eV (PAW, Γ point, dipole correction) then relaxed it for up to 12 steps, towards 0.12 eV/Å. Atoms tagged 0 stayed where the potentials put them, and those tagged 2 moved as one body. The undoped stacks' and crystalline oxides' values were calculated beforehand in the DFT code, with the same PAW files. A threshold shift is the vacuum step of a blank, which is the same stack with a layer of HfO₂, less this stack's.", "check_against_measurements": "This method missed its check: for six elements, differences between mean shifts were 0.32 V off, where 0.25 was allowed and predicting no change gives 0.44. That supports a large change's direction, and not its size. The other quantities are unchecked. No measured shift was compared for Ga. No measured shift was compared for Mo.", "limits": "There is no silicon channel, gate metal or fixed charge, and the layer was put at the interface by hand. The potentials have no explicit long-range electrostatics. PET-MAD's energies favour large dipoles more than r²SCAN's do, so it probably exaggerates differences between layers. The slab's free faces can set its gap. The melt's height is fixed by an assumed volume for each oxide, which the added thickness mostly repeats.", "note": "This is one small glass. Its step scatters from glass to glass by 0.6 to 1.2 V, depending on the layer, so only the mean of many is a prediction. A state's shares are as the DFT code divides it among the atoms, and another division would give other shares.", "zero_of_the_shifts": "The blank only adds HfO₂ to HfO₂, which should shift nothing, yet its vacuum step lies 0.26 ± 0.05 V from that of the stack with no layer, for an unknown cause. So the zero of these shifts is unsure by about that much, and those from the blank were mostly more negative than the measured ones.", "threshold_shift_of_all_cells_V": {"mean": 0.204, "standard_error": 0.068, "cells": 126, "mean_from_the_stack_with_no_layer": 0.467}, "r2SCAN": {"vacuum_step_hafnia_less_silica_eV": -3.429, "slab_gap_eV": 1.23, "highest_filled_state_shares": {"Si": 0.04, "O": 0.95, "Hf": 0.0, "Ga": 0.01, "Mo": 0.0}, "lowest_empty_state_shares": {"Si": 0.02, "O": 0.39, "Hf": 0.02, "Ga": 0.0, "Mo": 0.58}, "threshold_shift_V": 1.124, "largest_force_left_eV_per_angstrom": 0.114, "dopants": {"Ga": {"effective_coordination_number": 3.89, "oxygen_bond_angstrom": 1.84, "share_of_its_oxygens_on_Si": 0.57, "share_of_its_oxygens_on_Hf": 0.39}, "Mo": {"effective_coordination_number": 4.52, "oxygen_bond_angstrom": 1.847, "share_of_its_oxygens_on_Si": 0.2, "share_of_its_oxygens_on_Hf": 0.5}}, "Si_O_Si_bridges": 38, "oxygens_on_one_Si": 20, "O_O_bonds": 0}, "structure_from_the_learned_potentials": {"cell_angstrom": [10.5, 10.5, 29.0], "elements": "Si O Si Si Si O O Si O O Si O O O O O Si O Si O O O O Si O Si Si O O O O Si O O O Si Si Si O O O Si Si Si Si O Si O O O O O O Si O O Si O O O O O O O O O Si O O Si O O Hf Hf O O O O Hf O Hf O O O O O O O Hf O O O O Hf Hf O O O Hf Hf O O Hf Hf O O O Hf O O O O O O O Hf Hf O Hf O O O O O O O O Hf O Hf O Hf Hf O O Hf O Hf O Hf O Hf Hf O O O Ga O Ga Ga O O O Ga O O Mo Ga O O O O Mo O Ga O O", "tags": "00010100000110000111010101100011010000111011011010101100001101001110101121222121112211121121222212212221221122112221221111221112121121122122111111111111111111111111111", "positions_angstrom": [[4.517, 4.554, 6.097], [3.075, 4.313, 6.79], [4.161, 9.939, 6.114], [7.982, 8.301, 14.46], [8.043, 7.101, 6.18], [4.224, 0.581, 10.113], [4.951, 3.144, 5.44], [3.866, 0.668, 8.595], [1.1, 3.578, 8.457], [8.564, 9.489, 8.546], [5.426, 1.963, 6.458], [7.247, 10.451, 10.592], [9.442, 3.189, 12.91], [9.339, 2.092, 8.185], [1.422, 2.11, 6.35], [8.844, 5.83, 5.583], [1.598, 0.598, 6.93], [5.108, 9.971, 12.523], [2.049, 3.382, 13.322], [7.92, 7.852, 10.434], [9.036, 8.365, 6.242], [4.822, 4.699, 11.878], [6.899, 2.22, 7.023], [4.925, 5.434, 16.492], [2.257, 0.732, 8.409], [5.738, 5.868, 11.2], [8.312, 9.389, 10.119], [7.51, 6.721, 7.677], [4.508, 1.939, 7.811], [8.569, 0.456, 6.288], [8.948, 8.429, 13.13], [10.082, 9.513, 12.439], [5.689, 4.797, 7.204], [5.704, 3.268, 14.137], [2.621, 10.382, 5.895], [6.006, 6.187, 7.976], [9.541, 4.578, 6.299], [8.461, 1.982, 6.804], [5.176, 7.33, 11.71], [5.728, 5.942, 9.564], [9.755, 9.599, 10.882], [9.264, 9.726, 7.078], [5.028, 3.253, 12.643], [8.849, 6.079, 16.606], [1.624, 3.633, 6.904], [1.295, 3.857, 11.978], [9.997, 1.914, 13.715], [5.227, 0.574, 5.642], [7.185, 5.588, 11.848], [0.638, 4.596, 6.04], [10.004, 5.729, 11.987], [5.017, 7.252, 7.255], [9.774, 0.461, 13.095], [5.164, 8.446, 12.854], [9.304, 4.631, 7.932], [4.519, 5.859, 5.106], [5.155, 7.275, 5.629], [0.322, 10.137, 7.123], [6.679, 1.328, 16.141], [1.062, 8.972, 12.653], [6.736, 7.377, 5.245], [3.57, 6.378, 16.431], [4.384, 8.617, 5.208], [4.37, 9.854, 7.754], [2.071, 4.575, 14.422], [9.715, 3.607, 10.369], [10.208, 4.147, 11.806], [8.979, 3.137, 5.782], [3.837, 8.101, 13.854], [10.008, 3.449, 8.817], [3.477, 2.761, 12.985], [2.016, 5.04, 17.947], [3.67, 2.891, 22.374], [1.97, 6.577, 19.705], [8.914, 1.48, 21.888], [3.672, 1.518, 23.848], [1.923, 4.009, 22.072], [5.487, 10.359, 18.352], [0.172, 2.894, 22.369], [7.244, 2.59, 20.203], [5.401, 1.233, 19.821], [9.107, 1.764, 15.126], [5.419, 1.48, 21.888], [3.668, 6.778, 23.819], [3.665, 5.358, 19.927], [0.103, 10.488, 19.674], [3.566, 0.104, 19.908], [1.925, 9.265, 22.06], [5.43, 6.553, 19.774], [7.686, 4.99, 16.838], [7.171, 4.339, 23.892], [0.011, 7.841, 20.118], [3.667, 4.336, 23.894], [0.174, 8.149, 22.34], [5.419, 5.487, 23.458], [8.919, 4.006, 22.077], [7.119, 0.072, 20.273], [3.677, 9.575, 23.878], [8.924, 0.224, 23.466], [0.007, 9.029, 18.28], [5.419, 4.006, 22.082], [0.173, 4.339, 23.887], [7.174, 8.145, 22.344], [3.73, 3.812, 18.623], [0.17, 6.778, 23.812], [5.416, 6.734, 21.866], [3.751, 2.629, 20.299], [9.017, 6.24, 19.837], [5.428, 9.263, 22.063], [1.923, 6.738, 21.862], [8.053, 9.655, 15.388], [3.472, 1.556, 15.976], [7.168, 1.521, 23.849], [0.175, 9.576, 23.878], [0.173, 1.52, 23.839], [8.773, 1.093, 19.799], [3.675, 8.146, 22.342], [7.168, 6.779, 23.82], [7.152, 3.882, 18.479], [3.678, 7.888, 20.155], [5.828, 6.376, 15.584], [9.05, 4.384, 18.878], [8.915, 6.735, 21.863], [7.177, 9.576, 23.883], [7.076, 5.328, 19.915], [2.001, 0.014, 17.875], [8.403, 9.87, 18.162], [1.922, 5.487, 23.451], [1.273, 7.489, 15.217], [7.168, 2.892, 22.375], [0.121, 2.517, 20.082], [1.678, 5.764, 15.898], [8.92, 5.486, 23.453], [3.948, 9.178, 16.393], [7.262, 7.811, 20.188], [5.426, 0.224, 23.467], [1.927, 1.482, 21.886], [0.382, 3.812, 18.371], [8.923, 9.264, 22.061], [1.926, 0.224, 23.464], [8.5, 1.969, 17.922], [1.855, 1.156, 19.826], [3.79, 9.163, 18.361], [9.152, 7.129, 17.914], [10.278, 5.232, 16.55], [1.795, 7.977, 18.234], [8.565, 6.673, 11.561], [6.432, 8.208, 13.948], [5.667, 0.579, 11.169], [4.656, 7.804, 15.543], [5.504, 7.89, 18.293], [1.642, 10.329, 15.011], [5.437, 2.647, 18.342], [5.136, 2.377, 15.573], [5.379, 5.23, 18.083], [0.428, 5.308, 19.903], [8.386, 0.701, 16.41], [2.039, 8.697, 14.119], [2.132, 2.565, 18.446], [8.552, 7.052, 15.327], [0.717, 2.424, 16.525], [1.088, 2.185, 13.965], [1.794, 1.018, 16.302], [10.208, 0.015, 16.773], [6.856, 9.172, 18.94], [4.347, 3.92, 16.372], [5.869, 2.266, 11.743]]}, "structure_after_r2SCAN": {"cell_angstrom": [10.5, 10.5, 29.0], "elements": "Si O Si Si Si O O Si O O Si O O O O O Si O Si O O O O Si O Si Si O O O O Si O O O Si Si Si O O O Si Si Si Si O Si O O O O O O Si O O Si O O O O O O O O O Si O O Si O O Hf Hf O O O O Hf O Hf O O O O O O O Hf O O O O Hf Hf O O O Hf Hf O O Hf Hf O O O Hf O O O O O O O Hf Hf O Hf O O O O O O O O Hf O Hf O Hf Hf O O Hf O Hf O Hf O Hf Hf O O O Ga O Ga Ga O O O Ga O O Mo Ga O O O O Mo O Ga O O", "tags": "00010100000110000111010101100011010000111011011010101100001101001110101121222121112211121121222212212221221122112221221111221112121121122122111111111111111111111111111", "positions_angstrom": [[4.517, 4.554, 6.097], [3.075, 4.313, 6.79], [4.161, 9.939, 6.114], [8.271, 8.686, 14.458], [8.043, 7.101, 6.18], [4.28, 0.566, 10.107], [4.951, 3.144, 5.44], [3.866, 0.668, 8.595], [1.1, 3.578, 8.457], [8.564, 9.489, 8.546], [5.426, 1.963, 6.458], [7.457, 10.932, 10.446], [9.596, 3.614, 12.964], [9.339, 2.092, 8.185], [1.422, 2.11, 6.35], [8.844, 5.83, 5.583], [1.598, 0.598, 6.93], [5.493, 10.293, 12.45], [2.193, 3.757, 13.328], [7.888, 8.305, 10.729], [9.036, 8.365, 6.242], [4.866, 5.028, 12.004], [6.899, 2.22, 7.023], [5.246, 5.832, 16.46], [2.257, 0.732, 8.409], [5.791, 6.089, 11.192], [8.422, 9.722, 10.124], [7.51, 6.721, 7.677], [4.508, 1.939, 7.811], [8.569, 0.456, 6.288], [9.294, 8.965, 13.254], [10.324, 9.926, 12.368], [5.689, 4.797, 7.204], [5.943, 3.343, 13.967], [2.621, 10.382, 5.895], [6.006, 6.187, 7.976], [9.541, 4.578, 6.299], [8.461, 1.982, 6.804], [5.374, 7.582, 11.738], [5.692, 6.072, 9.568], [9.901, 9.9, 10.825], [9.264, 9.726, 7.078], [5.106, 3.5, 12.561], [9.159, 6.473, 16.59], [1.624, 3.633, 6.904], [1.425, 4.181, 11.974], [10.178, 2.309, 13.698], [5.227, 0.574, 5.642], [7.29, 5.708, 11.647], [0.638, 4.596, 6.04], [10.114, 5.99, 11.647], [5.017, 7.252, 7.255], [10.059, 0.935, 12.918], [5.474, 8.776, 12.796], [9.304, 4.631, 7.932], [4.519, 5.859, 5.106], [5.155, 7.275, 5.629], [0.322, 10.137, 7.123], [6.914, 1.707, 16.166], [1.334, 9.431, 12.548], [6.736, 7.377, 5.245], [3.882, 6.76, 16.379], [4.384, 8.617, 5.208], [4.37, 9.854, 7.754], [2.307, 4.984, 14.388], [9.81, 3.634, 10.391], [10.336, 4.397, 11.71], [8.979, 3.137, 5.782], [4.129, 8.536, 13.826], [10.008, 3.449, 8.817], [3.585, 3.042, 13.032], [2.333, 5.438, 17.919], [3.988, 3.257, 22.367], [2.266, 6.973, 19.682], [9.231, 1.846, 21.882], [3.99, 1.884, 23.841], [2.24, 4.375, 22.065], [5.815, 10.755, 18.363], [0.489, 3.26, 22.362], [7.562, 2.972, 20.2], [5.714, 1.629, 19.812], [9.313, 2.047, 15.101], [5.736, 1.846, 21.881], [3.985, 7.144, 23.812], [3.974, 5.745, 19.921], [0.413, 10.867, 19.662], [3.868, 0.504, 19.877], [2.243, 9.631, 22.053], [5.739, 6.93, 19.76], [8.004, 5.374, 16.832], [7.488, 4.705, 23.885], [0.348, 8.203, 20.123], [3.984, 4.702, 23.887], [0.491, 8.514, 22.333], [5.736, 5.853, 23.451], [9.236, 4.372, 22.07], [7.434, 0.453, 20.286], [3.994, 9.94, 23.871], [9.241, 0.59, 23.459], [0.328, 9.451, 18.219], [5.736, 4.372, 22.075], [0.49, 4.705, 23.88], [7.491, 8.511, 22.337], [4.032, 4.209, 18.617], [0.487, 7.144, 23.805], [5.734, 7.1, 21.859], [4.071, 3.025, 20.295], [9.344, 6.615, 19.827], [5.745, 9.629, 22.056], [2.24, 7.104, 21.855], [8.232, 9.983, 15.496], [3.669, 1.977, 16.014], [7.485, 1.886, 23.842], [0.492, 9.942, 23.871], [0.49, 1.886, 23.832], [9.085, 1.473, 19.795], [3.992, 8.512, 22.335], [7.485, 7.145, 23.814], [7.47, 4.268, 18.455], [3.983, 8.275, 20.142], [6.154, 6.789, 15.58], [9.366, 4.752, 18.881], [9.232, 7.101, 21.856], [7.495, 9.941, 23.876], [7.385, 5.714, 19.886], [2.286, 0.403, 17.856], [8.712, 10.268, 18.175], [2.24, 5.853, 23.444], [1.605, 7.909, 15.152], [7.485, 3.258, 22.368], [0.422, 2.892, 20.083], [1.977, 6.191, 15.86], [9.238, 5.852, 23.446], [4.311, 9.578, 16.394], [7.58, 8.195, 20.195], [5.743, 0.59, 23.46], [2.244, 1.848, 21.88], [0.694, 4.206, 18.329], [9.24, 9.63, 22.054], [2.243, 0.59, 23.457], [8.771, 2.333, 17.911], [2.146, 1.544, 19.808], [4.101, 9.559, 18.342], [9.45, 7.506, 17.909], [10.595, 5.641, 16.545], [2.106, 8.36, 18.2], [8.609, 6.802, 11.231], [6.737, 8.546, 13.907], [5.803, 0.883, 11.002], [4.955, 8.202, 15.487], [5.821, 8.285, 18.308], [1.929, 10.736, 14.961], [5.744, 3.053, 18.353], [5.348, 2.712, 15.507], [5.665, 5.632, 18.058], [0.747, 5.686, 19.891], [8.578, 1.055, 16.424], [2.307, 9.118, 14.002], [2.437, 2.972, 18.459], [8.86, 7.433, 15.316], [0.91, 2.801, 16.603], [1.238, 2.616, 14.066], [1.993, 1.393, 16.283], [10.529, 0.345, 16.736], [7.169, 9.556, 18.954], [4.728, 4.303, 16.3], [5.778, 2.63, 11.435]]}, "run_times": ["melt and quench of 2 cells with the learned potential PET-MAD, 64 runs (167 atoms): 2,276 to 6,122 s each on 4 vCPUs (AMD EPYC, Intel Xeon).", "r²SCAN relaxation, 128 runs (167 atoms): 87 to 890 s each on 16 vCPUs (AMD EPYC, Intel Xeon).", "HSE06 single point, 4 runs (167 atoms): 673 to 1,024 s each on 16 vCPUs (AMD EPYC, Intel Xeon)."]}